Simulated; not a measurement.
{"formula": "Ca2Nb2O7", "space_group": "P2_1", "property": "large polarons", "method": {"name": "r²SCAN, by Fröhlich's model and Feynman's solution of it, from the band masses, the Born charges and the vibrations at Γ", "program": "dft", "known_error": "In our tests on six simple semiconductors and halides, the electrons' coupling lay within 20% of the value that follows from measurements in five (listed by Devreese, arXiv:cond-mat/0004497) and was half of it in CuCl (whose measured phonon we took from memory), and holes, edges of d or f bands and compounds of Pb, Bi or Po weren't tested."}, "notes": ["Masses are in electron masses, at the polar phonons' energy from each band edge, and α is the Fröhlich coupling. The model leaves out short-range forces, which can trap a carrier whatever its α.", "The remaining notes are on the crystal's structure and ground state.", "In a wide-gap oxide of Ti, V, Nb, Ta, Mo or W, the gap in r²SCAN is typically 0 to 15% below the measured edge of absorption, by our tests."], "structure": {"cell": {"a": 7.677, "b": 5.484, "c": 13.432, "beta": 98.31}, "sites": [["Ca", "2a", 0.1398, 0, 0.0661], ["Ca", "2a", 0.2299, 0.4196, 0.4143], ["Ca", "2a", 0.2829, 0.9035, 0.6233], ["Ca", "2a", 0.3582, 0.4278, 0.8982], ["Nb", "2a", 0.0323, 0.4177, 0.616], ["Nb", "2a", 0.0784, 0.9368, 0.823], ["Nb", "2a", 0.4119, 0.4411, 0.1742], ["Nb", "2a", 0.474, 0.9172, 0.382], ["O", "2a", 0.0163, 0.0981, 0.6807], ["O", "2a", 0.05, 0.6867, 0.52], ["O", "2a", 0.0731, 0.206, 0.9047], ["O", "2a", 0.1171, 0.6111, 0.7244], ["O", "2a", 0.1358, 0.716, 0.9269], ["O", "2a", 0.1729, 0.3327, 0.1942], ["O", "2a", 0.2225, 0.9837, 0.3899], ["O", "2a", 0.2716, 0.3152, 0.5873], ["O", "2a", 0.3269, 0.0068, 0.8022], ["O", "2a", 0.3664, 0.7328, 0.1148], ["O", "2a", 0.4128, 0.2373, 0.0618], ["O", "2a", 0.4276, 0.5948, 0.3215], ["O", "2a", 0.4608, 0.685, 0.5213], ["O", "2a", 0.4963, 0.6081, 0.7274]], "relaxed_in": "r²SCAN", "starting_structure": "a calculated one from the Materials Project"}, "values": {"electron_frohlich_coupling": 4.04, "electron_polaron_binding_meV": 298, "electron_polaron_mass_m_e": 6.4, "hole_frohlich_coupling": 6.71, "hole_polaron_binding_meV": null, "hole_polaron_mass_m_e": null, "mean_longitudinal_polar_phonon_meV": 71}, "ground_state": {"method": "r²SCAN", "program": "dft", "energy_above_hull_meV_per_atom": 0, "magnetic_order": "none"}, "notes_on_the_results": {"notes": ["ε∞ is 4.47 and ε₀ is 36.0, and 1/ε∞ − 1/ε₀, as a mean over directions, is 0.195. The longitudinal polar modes that screen most lie between 37 and 105 meV.", "Electrons, at Γ: the conductivity mass is 2.0, and α uses ⟨√m⟩² = 2.0. Summed over the polar modes, α is 4.04, and with a mean phonon of 70 meV the length √(ħ/2mω) is 5.2 Å. The polaron is bound by 298 meV, and its mass is 6.4. With the band's anisotropy, the coupling adds to the polaron's mass, to first order, as α = 4.85 would in a round band. By direction and band, the masses run from about 0.89 to 6.5 or more, so one mass stands for them only roughly. So heavy a carrier, with so short a length, may really be a small polaron, which this model doesn't describe. The band is no ellipsoid, and by a rough estimate its warping could change the polaron's mass by a tenth to a fifth.", "Holes, at Γ: the conductivity mass is 9.6, and α uses ⟨√m⟩² = 5.7, over 2 bands. Summed over the polar modes, α is 6.71, and with a mean phonon of 71 meV the length √(ħ/2mω) is 3.1 Å. The polaron is bound by 544 meV, and its mass is 120. The bands' mixing, which is left out, would make the polaron heavier. By direction and band, the masses run from about 2.1 to 15 or more, so one mass stands for them only roughly. The polaron's binding and mass count as no value, since so strongly coupled a carrier may well trap itself and hop, which a large polaron's model doesn't describe. Many carriers would lie further from the edge than the band was followed, so the conductivity mass and the polaron's mass are rough.", "Each band within 0.12 eV of an edge is calculated out to 0.4 Å⁻¹ from it, and interpolated smoothly between the calculated directions. The conductivity mass is from the carriers' mean squared speed in those bands, by Boltzmann's weights. Their kT is set to two fifths of the phonons' energy, so that a parabolic band's current would be carried at that energy.", "For the coupling and the range of masses, a band is taken as a parabola in each direction, which understates α and the polaron's mass where it flattens further out. Where it doesn't reach the phonons' energy, the parabola is fitted where it comes nearest to that, and is rough. In the coupling, a split-off band counts by its Boltzmann factor at 300 K, or is left out if it's over 0.04 eV away and flat in some direction. A polaron's mass is the conductivity mass times the factor that Feynman's whole solution gives for the ellipsoid that best fits its band."]}, "run_times": {"this_property": ["r²SCAN DFPT Γ-point phonons, permittivity and Born charges with their ground state (44 atoms, 18 k-points, 6×6×6 k-mesh for the field's response in a reduced basis): 12 min on one H100 GPU.", "r²SCAN single point with band energies (44 atoms, 18 k-points, bands at 105 k-points): 4.5 min on 16 vCPUs (AMD EPYC).", "Together these used 73 vCPU-minutes and 12 min of an H100."]}}